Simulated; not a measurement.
{"formula": "Y5BiSb4", "space_group": "Immm", "property": "orbital make-up of the electronic states", "method": {"name": "r²SCAN+rVV10, with Löwdin's projections of the states", "program": "our DFT code", "known_error": "In our tests on 61 crystals, our DFT code and VASP agreed within 0.05 eV on a centre and 1 point on a share nine times in ten, but another choice of orbitals often changes a share by 10 to 60% of itself, and typically moves a centre by 0.1 eV, or by 0.3 for an early metal's d and 0.7 for a metal's p."}, "notes": ["Our DFT code projects the states on free atoms' orbitals, made orthogonal by Löwdin's method, and our own script averages over energy, so counts and shares are approximate.", "A shell's centre is the mean energy of the middle 80% of its filled states, over all its element's atoms, and its marks are the means around their 10% and 90% points. Its count includes its share of the bonds, so a formally empty shell has one too.", "Energies are from the Fermi level, and states are counted down to −17 eV. A shell may have gaps between its marks, so its centre is a mean and needn't be a level. Weight in a distant band can pull a mark far out, and the centre too.", "Densities of states are of both spins, and are converged to about 5%, except beside narrow peaks and in dips. Those at the Fermi level are averaged over about 0.1 eV, so beside a steep edge they take in its tail.", "The rest of the states lies in shells that aren't named, such as most elements' outer s, or in no orbital, as between the atoms. Most metals' empty p shells aren't projected on, so their neighbours' counts and shares take in part of that weight.", "The d shell of Y is wide enough to take in part of the neighbours' states, so its weight in the filled states and at the Fermi level can be too high.", "These states are calculated without spin–orbit coupling, which would split Bi 6p and Sb 5p."], "structure": {"cell": {"a": 4.387, "b": 6.202, "c": 21.942}, "sites": [["Y", "2a", 0, 0, 0], ["Y", "4i", 0, 0, 0.1996], ["Y", "4i", 0, 0, 0.3978], ["Bi", "2d", 0.5, 0, 0.5], ["Sb", "4j", 0.5, 0, 0.1], ["Sb", "4j", 0.5, 0, 0.2991]], "relaxed_in": "r²SCAN+rVV10", "starting_structure": "a calculated one from the Alexandria database"}, "values": {"filled_shells": {"Y 4d": {"electrons_per_atom": 2.0, "centre_eV": null, "lower_mark_eV": null, "upper_mark_eV": -1.1}, "Bi 6s": {"electrons_per_atom": 1.6, "centre_eV": -10.8, "lower_mark_eV": -11.1, "upper_mark_eV": -10.0}, "Bi 6p": {"electrons_per_atom": 3.9, "centre_eV": -2.17, "lower_mark_eV": -3.6, "upper_mark_eV": -1.0}, "Sb 5s": {"electrons_per_atom": 1.5, "centre_eV": -9.16, "lower_mark_eV": -9.6, "upper_mark_eV": -8.4}, "Sb 5p": {"electrons_per_atom": 3.9, "centre_eV": -2.3, "lower_mark_eV": -3.6, "upper_mark_eV": -1.2}}, "states_at_the_fermi_level_per_eV_per_atom": 0.11, "mean_states_per_eV_per_atom_in_ranges_from_the_fermi_level": {"−1.5 to 0 eV": 0.38, "−0.3 to 0 eV": 0.1, "0 to 0.3 eV": 0.12, "0 to 1.5 eV": 0.28}, "shares_at_the_fermi_level_percent": {"Y 4d": 60, "Sb 5p": 29, "Bi 6p": 9, "the rest": 3}, "states_at_the_fermi_level_per_eV_per_atom_of_its_element": {"Y 4d": 0.13, "Bi 6s": 0.0, "Bi 6p": 0.098, "Sb 5s": 0.0, "Sb 5p": 0.08}}, "ground_state": {"method": "r²SCAN+rVV10", "program": "our DFT code", "energy_above_hull_meV_per_atom": 1, "magnetic_order": "none"}, "notes_on_the_results": {"notes": ["Part of Y 4d lies far down, among the s bands, which pull its lower mark down to −7.6 eV, and can pull its centre too, which comes out at −2.51 eV, so neither is given as a value.", "Within 1.5 eV of the Fermi level the density of states, per eV and atom and averaged over about 0.1 eV, is highest (1.03) at the lower end of that range. Within 1.5 eV of the Fermi level it is lowest (0.10) at −0.20 eV."]}, "run_times": {"this_property": ["Our DFT code, r²SCAN+rVV10 single point with density of states (10 atoms, 8×8×8 k-mesh, 15×15×15 k-mesh for the density of states): 87 s on 16 vCPUs (AMD EPYC)."]}}